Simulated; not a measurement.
{"formula": "Ag2BiCl6", "space_group": "P4_2/mnm", "property": "plasma frequency and Fermi velocity", "method": {"name": "r²SCAN+rVV10", "program": "The DFT code and BoltzTraP2 26.3.1", "known_error": "In our tests on 28 metals, its plasma frequencies missed the measured ones by 13% in the median and were mostly too high, most of all in the magnets Fe and FeSn, at 1.7 and 2.6 times the measured."}, "notes": ["BoltzTraP2 interpolated the bands from 792 irreducible k-points. The sums over the Fermi surface are at 300 K, without spin–orbit coupling. The plasma frequency is Drude's, unscreened. All electrons are taken to have one mean free path λ, which isn't calculated. Correlations that make electrons heavier are left out.", "These are the figures of the magnetic order that is given, and can change much with that order.", "The remaining notes are on the crystal's structure and ground state.", "Without a U, r²SCAN+rVV10 can turn an insulating oxide or halide with moments into a metal.", "r²SCAN+rVV10 can give a metal moments that are too large, or that the real one lacks, and can choose the wrong order."], "caution": "The crystal's structure or ground state is in some doubt; see the notes after the results.", "values": {"plasma_frequency_eV": 1.33, "rms_fermi_velocity_1e5_m_per_s": 2.0, "resistivity_times_mean_free_path_1e-16_ohm_m2": 61.5, "lowest_plasma_frequency_eV": 0.47, "highest_plasma_frequency_eV": 1.59, "resistivity_times_mean_free_path_along_best_axis_1e-16_ohm_m2": 43.5, "resistivity_times_mean_free_path_along_worst_axis_1e-16_ohm_m2": 357, "spin_polarisation_of_current_percent": -95}, "structure": {"cell": {"a": 6.237, "c": 11.998}, "sites": [["Ag", "4e", 0, 0, 0.3333], ["Bi", "2a", 0, 0, 0], ["Cl", "4f", 0.3055, 0.3055, 0], ["Cl", "8j", 0.2969, 0.2969, 0.3286]], "relaxed_in": "r²SCAN+rVV10", "starting_structure": "a calculated one from the Alexandria database"}, "ground_state": {"method": "r²SCAN+rVV10", "program": "dft", "energy_above_hull_meV_per_atom": 29, "magnetic_order": "ferromagnetic", "kind_of_order_is_decided_in_this_method": false}, "notes_on_the_results": {"notes": ["The plasma frequency is 1.59 eV in the ab plane and 0.47 along c, with a root mean square of 1.33.", "The resistivity times λ is 43.5 × 10⁻¹⁶ Ω m² in the ab plane and 357 along c, with a harmonic mean of 61.5.", "The mean plasma frequency is 0.21 eV for the majority spin and 1.31 eV for the minority spin, which add in squares. In these sums the two spins have 0.05 and 0.39 states per eV and atom, with root-mean-square velocities of 0.94 and 2.10 × 10⁵ m/s. With one relaxation time, the current's spin polarisation is 95%, in favour of the minority spin.", "The remaining notes are on the crystal's structure and ground state.", "The magnetic order is undecided, since the lowest states are too close to rank with confidence."]}, "run_times": {"this_property": ["r²SCAN+rVV10 single point with band energies, 11 runs (18 atoms, 192 k-points, spin-polarised): from 34 s (bands at 126 k-points) to 1.7 min (bands at 320 k-points) on 16 vCPUs, summing to 11 min.", "BoltzTraP2, band interpolation and Boltzmann transport, 5 runs (18 atoms, 10 bands): from 2 s (30 irreducible k-points) to 6 s (792 irreducible k-points) on 4 vCPUs (AMD EPYC), summing to 16 s.", "Together these used 3.0 vCPU-hours."]}}